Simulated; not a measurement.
{"formula": "VPd5Cu2", "space_group": "Pbam", "property": "relaxed structure and formation energy", "method": {"name": "r²SCAN", "program": "dft", "known_error": "On magnetic metals in our tests, it missed measured formation enthalpies by 0.08 eV per atom and volumes by 2% on average. Its competing phases and elements may have used any of our builds. Put on one zero, their energies agreed within 0.13 meV per atom in nine of ten, but about one magnetic run in fifty ended in another state."}, "notes": ["A learned potential took the relaxation's first steps, and DFT finished it. No distortion of lower symmetry was looked for, except any that an order of spins or orbitals brings, so the crystal may be unstable against one.", "The hull is built from a list of measured and predicted phases of these elements, in the same method. Most of those were relaxed by a learned potential and then loosely by DFT, which in a few left the potential's cell as it was.", "In our tests the cohesive energies of 22 transition metals missed by 0.4 eV per atom on average, and a compound carries its elements' errors in proportion.", "The states at the Fermi level are averaged over about 0.1 eV.", "A label such as Pd1 counts that element's sites, in the structure's order.", "The formation energy is relative to bcc V, fcc Pd (ferromagnetic in r²SCAN, unlike the real metal; the moments lower that metal by about 10 meV per Pd atom) and fcc Cu.", "Our list of phases has no other structure of this formula, so none was compared.", "r²SCAN can give a metal moments that are too large, or that the real one lacks, and can choose the wrong order."], "values": {"formation_energy_eV_per_atom": -0.173, "energy_above_hull_meV_per_atom": 28, "cohesive_energy_eV_per_atom": 4.29, "band_gap_eV": 0.0, "states_at_fermi_level_per_eV_per_atom": 0.58, "unenhanced_sommerfeld_coefficient_mJ_per_K2_per_mol_of_atoms": 1.37, "density_g_per_cm3": 10.54, "volume_Å3_per_atom": 13.98, "magnetic_order": "antiferromagnetic", "kind_of_order_is_decided_in_this_method": true, "net_moment_μB_per_formula_unit": 0.0, "dimensions_of_bonding": 3, "is_polar": false, "nearest_neighbours_Å": {"V–Pd": 2.57, "Pd–Cu": 2.64}, "neighbours": {"V": "8 Pd (2 at 2.57, 4 at 2.61 and 2 at 2.68 Å) and 4 Cu at 2.82 Å [cuboctahedron]", "Pd1": "2 V at 2.68 Å, 4 Cu at 2.68 Å and 6 Pd (4 at 2.75 and 2 at 2.77 Å) [cuboctahedron]", "Pd2": "1 V at 2.57 Å, 4 Cu (2 at 2.64 and 2 at 2.76 Å) and 7 Pd at 2.68 to 2.81 Å [cuboctahedron]", "Pd3": "2 V at 2.61 Å, 4 Cu (1 at 2.64, 2 at 2.68 and 1 at 2.71 Å) and 6 Pd (2 at 2.74, 2 at 2.75 and 2 at 2.81 Å) [cuboctahedron]", "Cu": "10 Pd at 2.64 to 2.76 Å and 2 V at 2.82 Å [cuboctahedron]"}, "shortest_distances_of_other_pairs_Å": {"Cu–Cu": 3.65, "V–V": 3.92}, "lowest_mixture_of_other_formulas": [{"formula": "PdCu", "space_group": "Pm-3m", "share_of_atoms": 0.5, "formation_energy_eV_per_atom": -0.124, "structure_is_from": "the Materials Project"}, {"formula": "VPd3", "space_group": "I4/mmm", "share_of_atoms": 0.5, "formation_energy_eV_per_atom": -0.278, "structure_is_from": "the Materials Project"}], "energy_above_that_mixture_meV_per_atom": 28}, "structure": {"cell": {"a": 5.351, "b": 10.667, "c": 3.92}, "sites": [["V", "2a", 0, 0, 0], ["Pd", "2c", 0, 0.5, 0], ["Pd", "4g", 0.0325, 0.2405, 0], ["Pd", "4h", 0.2239, 0.8839, 0.5], ["Cu", "4h", 0.2232, 0.6296, 0.5]], "relaxed_in": "r²SCAN", "before_relaxation": {"source": "a calculated one from the Alexandria database", "space_group": "Pbam", "cell": {"a": 5.413, "b": 10.774, "c": 3.949}, "sites": [["V", "2a", 0, 0, 0], ["Pd", "2c", 0, 0.5, 0], ["Pd", "4g", 0.0386, 0.2391, 0], ["Pd", "4h", 0.2189, 0.885, 0.5], ["Cu", "4h", 0.2195, 0.6297, 0.5]]}}, "run_times": {"relaxation_and_ground_state": ["The learned potential PET-OMat, first guess at the structure, which DFT may not use (16 atoms): 10 s on 4 vCPUs (AMD EPYC).", "r²SCAN single point, 2 runs (16 atoms): 35 s (210 k-points, light settings) and 75 s (48 k-points, spin-polarised) on 4 vCPUs (Intel Xeon).", "r²SCAN single point, 13 runs (spin-polarised): from 9 s (16 atoms, 216 k-points, light settings) to 2.4 min (32 atoms, 210 k-points) on 16 vCPUs, summing to 13 min.", "r²SCAN relaxation, 2 runs (spin-polarised): 46 s (16 atoms, 180 k-points, 5 steps) and 4.3 min (32 atoms, 96 k-points, 7 steps) on 16 vCPUs (Intel Xeon).", "r²SCAN single point with band energies (32 atoms, 210 k-points, bands at 126 k-points, spin-polarised): 4.8 min on 16 vCPUs (Intel Xeon).", "Together these used 6.2 vCPU-hours."]}}